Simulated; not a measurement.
{"formula": "KLiBiF6", "space_group": "P-31c", "property": "electric field gradients and quadrupole couplings", "method": {"name": "r²SCAN", "program": "dft", "known_error": "In our tests on 74 crystals, none a known magnet or with a U, 83 quadrupole couplings lay typically 10% from the measured ones, but small ones can be far off, and in four salts with nearly degenerate d orbitals Fe's Mössbauer splittings were mostly 1.6 to 3 times too large."}, "notes": ["The gradients are for atoms at rest. Vzz is the tensor's principal value of largest size. A coupling is the size of eQVzz/h, for the isotope's tabulated quadrupole moment Q (Stone, IAEA, INDC(NDS)-0833, 2021, and for Bi arXiv:2503.19488). The gradients are calculated with harder PAW data than usual, which can change the gradients at elements other than Bi by about a tenth.", "Spin–orbit coupling is left out, which can move the gradients at and beside Bi. In our tests it moved some heavy elements' by next to nothing, and Bi's in Bi₂Se₃ by over half.", "The gradients are those of the magnetic state, whose order, uneven filling of the orbitals or slight distortion can give a site a gradient or an asymmetry that the structure's symmetry forbids. Where it makes a site's atoms differ, the largest is given. An NQR line leaves out the hyperfine field of that order, which would split it.", "The remaining notes are on the crystal's structure and ground state.", "r²SCAN can choose the wrong magnetic order, or give one to a crystal that really has none."], "caution": "The crystal's structure or ground state is in some doubt; see the notes after the results.", "values": {"sites": {"K": {"Vzz_1e21_V_per_m2": -1.0, "asymmetry": 0.0, "isotope": "39K", "quadrupole_coupling_size_MHz": 1.46, "highest_NQR_line_MHz": 0.73}, "Li": {"Vzz_1e21_V_per_m2": -0.042, "asymmetry": 0.0, "isotope": "7Li", "quadrupole_coupling_size_MHz": 0.04, "highest_NQR_line_MHz": 0.02}, "Bi": {"Vzz_1e21_V_per_m2": 8.4, "asymmetry": 0.0, "Vzz_axis": "along c", "isotope": "209Bi", "quadrupole_coupling_size_MHz": 85.7, "highest_NQR_line_MHz": 14.3}, "F": {"Vzz_1e21_V_per_m2": 10.9, "asymmetry": 0.14}}}, "structure": {"cell": {"a": 5.517, "c": 11.476}, "sites": [["K", "2b", 0, 0, 0], ["Li", "2c", "1/3", "2/3", 0.25], ["Bi", "2d", "2/3", "1/3", 0.25], ["F", "12i", 0.0122, 0.3778, 0.1491]], "relaxed_in": "r²SCAN", "starting_structure": "a calculated one from the Alexandria database"}, "ground_state": {"method": "r²SCAN", "program": "dft", "energy_above_hull_meV_per_atom": 97, "magnetic_order": "ferromagnetic", "kind_of_order_is_decided_in_this_method": false}, "notes_on_the_results": {"notes": ["By Löwdin's projections, Bi's p orbital along the axis of Vzz holds 0.42 electrons, and the two across it 0.45 each on average. These counts move charge from anions to cations, so they compare only between sites with like neighbours, and to about 0.03 electron. In our tests an imbalance of under 0.2 electron followed the gradient poorly.", "The remaining notes are on the crystal's structure and ground state.", "The magnetic order is undecided, since a rougher run with opposed spins, which are slight within the atomic spheres, ended near or below parallel spins and wasn't followed up.", "In r²SCAN, a gap as narrow as this crystal's is often half the real one, or less.", "By the formula's charges, its Bi has a partly filled s shell, so in the real crystal those ions may split into two valences, and have no moments. In our tests the lowest forms of BaBiO₃, SrBiO₃ and BiO₂ had two Bi sites and no moments."]}, "run_times": {"this_property": ["r²SCAN single point with electric field gradients (18 atoms, 196 k-points, spin-polarised, 800 eV cutoff): 16 s on 16 vCPUs (AMD EPYC).", "r²SCAN single point (18 atoms, 196 k-points, spin-polarised): 11 s on 16 vCPUs (AMD EPYC).", "Together these used 7.2 vCPU-minutes."]}}